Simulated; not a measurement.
{"formula": "BaSi3", "space_group": "P6_3/mmc", "property": "electric field gradients and quadrupole couplings", "method": {"name": "r²SCAN", "program": "dft", "known_error": "In our tests on 74 crystals, 83 quadrupole couplings of various elements lay typically 10% from the measured ones, and within 25% four times in five, though small ones can be far off."}, "caution": "Some of these results are doubtful; see the notes after them.", "structure": {"cell": {"a": 6.881, "c": 4.573}, "sites": [["Ba", "2c", "1/3", "2/3", 0.25], ["Si", "6h", 0.8806, 0.7612, 0.25]], "relaxed_in": "r²SCAN", "starting_structure": "a calculated one from the Alexandria database"}, "values": {"sites": null}, "ground_state": {"method": "r²SCAN", "program": "dft", "energy_above_hull_meV_per_atom": 116, "magnetic_order": "none"}, "notes_on_the_results": {"notes": ["The gradients are for atoms at rest. Vzz is the tensor's principal value of largest size, in 10²¹ V/m², and η its asymmetry. C_Q is the size of eQVzz/h, for ¹³⁷Ba, which has spin 3/2 and Q = +236 mb (Stone, IAEA, INDC(NDS)-0833, 2021). None is given as a value, since a gradient at Ba didn't settle.", "The gradient at Ba didn't settle, since its Vzz of about +0.33 changes by 0.14 on a coarser mesh of k-points.", "Vzz at other sites: Si +2.90 (with η = 0.94, so of unsure sign).", "At another element's site that isn't called unsure, a coarser mesh of k-points may change the gradient by up to a quarter, or by 0.04 × 10²¹ V/m² where it is small."]}, "run_times": {"this_property": ["r²SCAN single point with electric field gradients (8 atoms, 2,592 k-points): 8 s on 16 vCPUs (Intel Xeon).", "r²SCAN single point with electric field gradients (8 atoms, 1,400 k-points): 16 s on 4 vCPUs (Intel Xeon).", "Together these used 3.2 vCPU-minutes."]}}